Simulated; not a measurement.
{"series": "A molecule parts over two of the surface's atoms (the proton's relay: none; the surface: bare rutile GeO₂(110); the atoms to which its halves are drawn: Ge and O)", "what_changes": "the etchant", "about": "These values are gathered from the members' own records, and the series may have further members that aren't given here. A pair of members is compared in the methods that have both. The methods disagree on it if two put it in opposite orders, each by more than any stated margin, and it's otherwise too close to tell if one is within that margin. Signs are counted likewise. A percentage is null where the mean size is within the margin. Agreement between methods doesn't show that they're right.", "quantities": [{"quantity": "the largest rise on the whole way from the reactants to the products, any desorption included, in eV", "methods_and_checks": ["Plane-wave PAW DFT on slabs in VASP 6.6.1, with no zero-point terms. A learned potential proposed the structures, r²SCAN+rVV10 converged them, and any other method is a single point on those. This sort of step hasn't been checked against measurements. Where 17 saddles from the same search were set against experiments, mostly for small molecules on silicon and metals, r²SCAN+rVV10's energy from the gas was off by 0.38 eV on average (70% of their mean size), and too low in 16. These checks, and any counts of repeated searches, are from calculations in our DFT code, another code. The quickest 26 of 28 steps that were searched afresh in both codes had the same sort of outcome, though in one a search found only a part of the path. Their r²SCAN+rVV10 barriers and other energies differed by a mean 0.018 eV (under 2%), and by at most 0.05 eV but for two reaction energies (0.13 and 0.28 eV), whose searches probably found different products. The other 2 weren't compared. RPBE has no dispersion term, so can put a state that dispersion binds, as it does a large adsorbed molecule, far too high. The methods' agreement is therefore also counted without it."], "members": [{"member": "HBr", "note": "No saddle was found. Its own record lists a doubt.", "r²SCAN+rVV10": 0.0}, {"member": "HCl", "note": "No saddle was found. Its own record lists a doubt.", "r²SCAN+rVV10": 0.0}, {"member": "HF", "note": "No saddle was found. Its own record lists a doubt.", "r²SCAN+rVV10": 0.0}]}, {"quantity": "the reaction energy, in eV", "methods_and_checks": ["Plane-wave PAW DFT on slabs in VASP 6.6.1, with no zero-point terms. A learned potential proposed the structures, r²SCAN+rVV10 converged them, and any other method is a single point on those. This sort of step hasn't been checked against measurements. Where 17 saddles from the same search were set against experiments, mostly for small molecules on silicon and metals, r²SCAN+rVV10's energy from the gas was off by 0.38 eV on average (70% of their mean size), and too low in 16. These checks, and any counts of repeated searches, are from calculations in our DFT code, another code. The quickest 26 of 28 steps that were searched afresh in both codes had the same sort of outcome, though in one a search found only a part of the path. Their r²SCAN+rVV10 barriers and other energies differed by a mean 0.018 eV (under 2%), and by at most 0.05 eV but for two reaction energies (0.13 and 0.28 eV), whose searches probably found different products. The other 2 weren't compared. RPBE has no dispersion term, so can put a state that dispersion binds, as it does a large adsorbed molecule, far too high. The methods' agreement is therefore also counted without it."], "members": [{"member": "HBr", "note": "Its own record lists a doubt. Its path ends as Br (on 1 Ge) + H (on 1 O).", "r²SCAN+rVV10": -1.94, "HSE06-D3(BJ)": -1.98, "rev-vdW-DF2": -1.71, "RPBE": -0.98}, {"member": "HCl", "note": "Its own record lists a doubt. Its path ends as Cl (on 1 Ge) + H (on 1 O).", "r²SCAN+rVV10": -1.87, "HSE06-D3(BJ)": -1.84, "rev-vdW-DF2": -1.62, "RPBE": -0.93}, {"member": "HF", "note": "Its own record lists a doubt. Its path ends as F (on 1 Ge) + H (on 1 O).", "r²SCAN+rVV10": -1.96, "HSE06-D3(BJ)": -1.79, "rev-vdW-DF2": -1.65, "RPBE": -1.1}], "agreement": {"margin": 0.03, "all methods but RPBE": {"on_each_member's_sign": {"agree": 3, "disagree": 0}, "on_each_pair's_order": {"agree": 1, "disagree": 1, "too_close_to_tell": 1}}, "all methods": {"on_each_member's_sign": {"agree": 3, "disagree": 0}, "on_each_pair's_order": {"agree": 1, "disagree": 2}}, "HSE06-D3(BJ) against r²SCAN+rVV10": {"on_each_member's_sign": {"agree": 3, "disagree": 0}, "on_each_pair's_order": {"agree": 1, "disagree": 1, "too_close_to_tell": 1}, "mean_difference": 0.0533, "mean_absolute_difference_as_percent_of_the_mean_size": 4.2, "mean_absolute_difference_in_changes_between_members_as_percent_of_their_mean_size": 233.3}, "rev-vdW-DF2 against r²SCAN+rVV10": {"on_each_member's_sign": {"agree": 3, "disagree": 0}, "on_each_pair's_order": {"agree": 1, "disagree": 0, "too_close_to_tell": 2}, "mean_difference": 0.263, "mean_absolute_difference_as_percent_of_the_mean_size": 13.7, "mean_absolute_difference_in_changes_between_members_as_percent_of_their_mean_size": 88.9}, "RPBE against r²SCAN+rVV10": {"on_each_member's_sign": {"agree": 3, "disagree": 0}, "on_each_pair's_order": {"agree": 2, "disagree": 0, "too_close_to_tell": 1}, "mean_difference": 0.92, "mean_absolute_difference_as_percent_of_the_mean_size": 47.8, "mean_absolute_difference_in_changes_between_members_as_percent_of_their_mean_size": 111.1}}}]}